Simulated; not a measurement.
{"formula": "Ba2GeSb2", "space_group": "C2/m", "property": "band gap", "method": {"name": "HSE06, without phonons or spin–orbit coupling, but for the values that name the coupling", "program": "dft", "known_error": "In our tests on 27 semiconductors to which it gave under 1 eV, HSE06 missed the measured gap by 0.2 eV on average."}, "notes": ["HSE06's band edges were sought on its k-mesh, at points where the ground state's bands lie at or near their edges, and where its own levels pointed to a narrower gap. So a place that symmetry doesn't fix is usually taken from those bands, and is only rough.", "The change that spin–orbit coupling makes to the gap is from HSE06 made self-consistent with it.", "Coordinates of k are in the reciprocal axes of the conventional cell.", "The remaining notes are on the crystal's structure and ground state.", "The ground state's two gaps alone don't show whether spin–orbit coupling has inverted the bands."], "caution": "Some of these results are doubtful; see the notes after them.", "structure": {"cell": {"a": 12.851, "b": 4.489, "c": 13.074, "beta": 112.3}, "sites": [["Ba", "4i", 0.0822, 0, 0.4113], ["Ba", "4i", 0.3206, 0, 0.8544], ["Ge", "4i", 0.4536, 0, 0.2322], ["Sb", "4i", 0.0718, 0, 0.8994], ["Sb", "4i", 0.3289, 0, 0.3575]], "relaxed_in": "r²SCAN+rVV10", "starting_structure": "a calculated one from the Alexandria database"}, "values": {"band_gap_eV": 0.19, "gap_type": "indirect", "valence_top_at": "near k = (1, 0.11, −0.5)", "conduction_bottom_at": "near k = (0.47, 0, −0.47)", "least_direct_gap_eV": 0.36, "least_direct_gap_at": "near k = (0.62, 0, −0.5)", "band_gap_with_spin_orbit_eV": 0.18, "least_direct_gap_with_spin_orbit_eV": 0.26}, "ground_state": {"method": "r²SCAN+rVV10", "program": "dft", "energy_above_hull_meV_per_atom": 57, "band_gap_eV": 0.0, "band_gap_with_spin_orbit_eV": 0.06, "magnetic_order": "none"}, "notes_on_the_results": {"notes": ["In so narrow a gap the coupling may have inverted the bands, which this calculation doesn't check.", "The remaining notes are on the crystal's structure and ground state.", "The crystal lies 57 meV per atom above another structure of this formula, one built by analogy with a form of Ba₂GeAs₂, in space group P2_1/c.", "The ground state's bands, in r²SCAN+rVV10, touch or overlap only slightly, and that functional can close a real gap."]}, "run_times": {"this_property": ["HSE06 single point with band energies, 16 runs (10 atoms): from 15 s (30 k-points, bands at 11 k-points) to 52 s (54 k-points, bands at 10 k-points) on 16 vCPUs, summing to 7.5 min.", "HSE06+SOC single point with band energies, 5 runs (10 atoms, 30 k-points): from 2.6 min to 4.1 min (both of those: bands at 11 k-points) on 32 vCPUs (Intel Xeon), summing to 16 min.", "Together these used 11 vCPU-hours."]}}